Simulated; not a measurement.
{"formula": "NbMn3", "space_group": "R-3m", "property": "a calculation that gave no result", "of": {"calculation": "magnetocrystalline anisotropy", "settings": {"functional": "r2SCAN", "self-consistent": false}}, "method": {"name": "magnetocrystalline anisotropy, for the crystal as relaxed in r²SCAN", "program": "dft"}, "notes": ["The remaining notes are on the crystal's structure and ground state.", "r²SCAN can give a metal moments that are too large, or that the real one lacks, and can choose the wrong order.", "r²SCAN's large moments on Mn made several metals' volumes over 5% too large in our tests."], "caution": "The crystal's structure or ground state is in some doubt; see the notes after the results.", "structure": {"cell": {"a": 5.001, "c": 24.087}, "sites": [["Nb", "3a", 0, 0, 0], ["Nb", "6c", 0, 0, 0.1409], ["Mn", "3b", 0, 0, 0.5], ["Mn", "6c", 0, 0, 0.3366], ["Mn", "18h", 0.1617, 0.8383, 0.2479]], "relaxed_in": "r²SCAN", "starting_structure": "a calculated one from the Alexandria database"}, "ground_state": {"method": "r²SCAN", "program": "dft", "energy_above_hull_meV_per_atom": 109, "magnetic_order": "antiferromagnetic"}, "notes_on_the_results": {"notes": ["The anisotropy is not settled, since the spins' response to spin–orbit coupling comes out unstable. An unstable response may be the method's fault, or the calculated collinear order may be no minimum.", "The remaining notes are on the crystal's structure and ground state.", "Another structure of this formula, one built by analogy with a form of NbNi₃, in space group Pmmn, lies 21 meV per atom below the crystal.", "In its magnetic order, a distortion strains the crystal by up to 1.5% and shifts atoms by up to 0.09 Å, which is averaged out in the structure that is given."]}, "run_times": {"this_calculation": ["r²SCAN single point with force-theorem magnetic anisotropy, stopped by an error, 3 runs (24 atoms, 128 k-points, spin-polarised): 1.7 to 3.3 min each on 16 vCPUs (AMD EPYC), summing to 6.8 min."]}}